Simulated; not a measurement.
{"material": "amorphous SiO₂/largely crystalline HfO₂ with an oxide layer of 50% Nd and 50% P", "family": "dipole layers between amorphous silica and largely crystalline hafnia", "design": {"dopant": "Nd", "codopant": "P", "share": 50}, "added_cations_1e14_per_cm2": {"Nd": 3.63, "P": 3.63}, "method": "Learned potentials made this structure. NEP89 quenched the two films, and PET-MAD relaxed them, and then, with every mass set to 25 u, melted the middle of the stack at 5000 K, held it at 3200 K for 4.5 ps, cooled it to 1400 K in 9 ps and then to 100 K, and relaxed it. r²SCAN in our DFT code at 500 eV (PAW, Γ point, dipole correction) then relaxed it for up to 12 steps, towards 0.12 eV/Å. Atoms tagged 0 stayed where the potentials put them, and those tagged 2 moved as one body. The undoped stacks' and crystalline oxides' values were calculated beforehand in our DFT code, with the same PAW files. A threshold shift is the vacuum step of a blank, which is the same stack with a layer of HfO₂, less this stack's. The learned potential is poor for open 4f shells, so it melted La in place of Nd, and only the DFT relaxation tells the two apart. There Nd is trivalent, with its 4f electrons held in the core, so their levels are left out of the gap. In trials with P alone, no chain of bonds joined the silica to the hafnia in 3 of 16 cells. The shift of such a cell is that of two separate faces with the oxide between them, and not of a bonded gate stack.", "check_against_measurements": "This method missed its check: for six elements, differences between mean shifts were 0.32 V off, where 0.25 was allowed and predicting no change gives 0.44. That supports a large change's direction, and not its size. The other quantities are unchecked. No measured shift was compared for Nd. No measured shift was compared for P.", "limits": "There is no silicon channel, gate metal or fixed charge, and the layer was put at the interface by hand. The potentials have no explicit long-range electrostatics. PET-MAD's energies favour large dipoles more than r²SCAN's do, so it probably exaggerates differences between layers. The slab's free faces can set its gap. The melt's height is fixed by an assumed volume for each oxide, which the added thickness mostly repeats.", "note": "This is one small glass. Its step scatters from glass to glass by 0.6 to 1.2 V, depending on the layer, so only the mean of many is a prediction. A state's shares are as our DFT code divides it among the atoms, and another division would give other shares.", "caution": "Some of these results are doubtful; see the notes after them.", "zero_of_the_shifts": "The blank only adds HfO₂ to HfO₂, which should shift nothing, yet its vacuum step lies 0.26 ± 0.05 V from that of the stack with no layer, for an unknown cause. So the zero of these shifts is unsure by about that much, and those from the blank were mostly more negative than the measured ones.", "threshold_shift_of_all_cells_V": {"mean": -0.519, "standard_error": 0.081, "cells": 128, "mean_from_the_stack_with_no_layer": -0.254}, "r2SCAN": {"vacuum_step_hafnia_less_silica_eV": -1.241, "slab_gap_eV": 3.849, "highest_filled_state_shares": {"O": 0.96, "Si": 0.0, "Hf": 0.04, "Nd": 0.01, "P": 0.0}, "lowest_empty_state_shares": {"O": 0.41, "Si": 0.0, "Hf": 0.59, "Nd": 0.0, "P": 0.0}, "threshold_shift_V": -0.279, "largest_force_left_eV_per_angstrom": 0.121, "dopants": {"Nd": {"effective_coordination_number": 4.38, "oxygen_bond_angstrom": 2.313, "share_of_its_oxygens_on_Si": 0.38, "share_of_its_oxygens_on_Hf": 0.38}, "P": {"effective_coordination_number": 3.92, "oxygen_bond_angstrom": 1.534, "share_of_its_oxygens_on_Si": 0.2, "share_of_its_oxygens_on_Hf": 0.47}}, "Si_O_Si_bridges": 44, "oxygens_on_one_Si": 8, "O_O_bonds": 0}, "structure_from_the_learned_potentials": {"cell_angstrom": [10.5, 10.5, 30.0], "elements": "O Si O Si O O O Si O O Si Si O O Si Si O Si O Si O O O O O O Si O O Si Si O Si O O O O O O O O O Si O Si Si Si Si O O O O O O O O Si Si O O O O Si Si O O Si O O O O Si O O Hf O Hf O O O O O O O Hf Hf O Hf O O O O O O O O O O O Hf O Hf O O O Hf Hf O Hf O Hf O O O O Hf O O O O O Hf Hf Hf O Hf O Hf O O O O O Hf Hf O Hf Hf Hf O Hf O Hf O O O Nd O O O O O P P O O O O O O Nd O P O Nd O P Nd", "tags": "100110101110011100010110001110011100100000011001011110001000101100111110121121111111111222122111222222212111222122212121222111112221211222211122111111111111111111111111", "positions_angstrom": [[5.464, 1.609, 12.494], [8.084, 5.656, 6.654], [2.458, 1.23, 7.851], [0.07, 0.516, 11.876], [4.214, 6.381, 10.012], [4.621, 7.228, 5.559], [2.505, 3.15, 9.892], [8.967, 0.831, 7.239], [0.387, 6.302, 13.233], [6.232, 5.879, 12.027], [2.487, 3.564, 11.457], [7.81, 8.662, 6.856], [7.625, 8.585, 8.489], [7.663, 8.038, 12.656], [0.272, 4.751, 13.043], [6.72, 9.378, 9.664], [8.011, 5.58, 8.283], [2.859, 3.557, 5.822], [8.404, 7.239, 6.328], [3.307, 6.501, 11.35], [5.014, 1.647, 7.297], [7.119, 0.121, 10.773], [9.794, 1.937, 11.798], [6.356, 9.006, 6.224], [0.539, 3.223, 8.019], [4.599, 8.04, 8.023], [6.454, 1.572, 11.201], [3.779, 7.566, 12.483], [0.96, 4.05, 11.752], [5.016, 5.669, 5.974], [3.93, 6.607, 8.449], [7.472, 0.639, 17.236], [1.254, 7.37, 9.301], [9.233, 4.197, 10.149], [9.648, 1.973, 6.29], [4.716, 5.544, 7.551], [1.16, 0.68, 10.604], [10.43, 6.488, 9.007], [6.643, 5.344, 5.889], [5.637, 10.237, 8.813], [2.336, 6.854, 8.207], [2.965, 3.714, 7.433], [6.07, 1.26, 8.444], [7.464, 2.8, 11.651], [3.999, 8.724, 13.645], [10.417, 3.417, 6.5], [4.815, 8.59, 6.494], [7.062, 7.092, 11.441], [9.85, 0.458, 8.533], [9.748, 9.844, 10.984], [6.213, 8.167, 10.571], [2.983, 2.307, 12.343], [1.853, 7.051, 10.79], [3.967, 4.629, 5.226], [7.546, 1.38, 7.797], [0.984, 8.976, 9.098], [3.982, 1.353, 13.245], [3.644, 0.997, 6.708], [3.87, 9.921, 6.278], [9.304, 4.615, 6.27], [3.295, 4.94, 11.879], [1.226, 3.705, 5.518], [9.062, 5.716, 9.512], [9.017, 3.291, 11.476], [8.76, 9.914, 6.451], [3.258, 1.998, 5.462], [0.189, 10.219, 9.68], [3.784, 10.236, 13.039], [5.847, 2.135, 9.792], [1.745, 3.442, 16.512], [0.422, 10.481, 13.319], [2.073, 2.758, 8.385], [0.208, 9.768, 18.575], [3.238, 9.043, 22.952], [6.726, 6.331, 20.707], [8.426, 5.324, 20.599], [1.485, 7.929, 23.237], [6.741, 3.251, 18.721], [2.882, 1.939, 18.953], [3.384, 9.483, 19.966], [5.937, 9.14, 17.277], [8.734, 2.738, 21.092], [4.465, 2.49, 21.012], [1.118, 10.486, 20.931], [3.354, 7.412, 20.362], [2.988, 0.84, 20.611], [5.284, 7.982, 21.179], [10.236, 0.016, 24.34], [8.484, 4.114, 24.766], [4.983, 4.113, 24.773], [9.763, 2.107, 18.754], [8.487, 1.308, 24.715], [1.488, 9.368, 24.764], [10.198, 7.244, 19.304], [5.824, 6.695, 17.334], [1.493, 2.553, 21.104], [10.235, 9.044, 22.951], [8.484, 9.366, 24.766], [4.985, 6.556, 24.716], [3.237, 5.263, 24.342], [10.232, 1.266, 22.755], [3.238, 0.013, 24.343], [1.482, 6.558, 24.709], [10.372, 4.83, 18.883], [1.481, 1.309, 24.712], [8.564, 3.727, 19.214], [10.278, 1.557, 20.605], [8.796, 10.41, 20.595], [6.736, 0.014, 24.342], [3.238, 3.794, 22.951], [8.484, 2.678, 23.24], [5.061, 5.411, 20.132], [6.732, 3.795, 22.953], [3.237, 1.267, 22.76], [4.986, 9.364, 24.769], [10.34, 9.02, 20.31], [6.73, 6.517, 22.76], [2.92, 8.493, 14.823], [6.733, 9.045, 22.95], [1.372, 7.706, 21.1], [10.235, 6.516, 22.756], [8.484, 7.929, 23.24], [6.734, 5.263, 24.344], [3.573, 3.824, 19.83], [1.878, 0.608, 16.655], [9.704, 6.405, 17.503], [7.152, 6.698, 14.688], [5.992, 4.584, 17.466], [1.488, 4.116, 24.766], [3.237, 6.517, 22.758], [4.989, 1.307, 24.718], [8.155, 7.857, 17.236], [8.487, 6.555, 24.71], [3.218, 2.032, 16.77], [7.002, 9.555, 20.795], [10.236, 3.792, 22.951], [4.985, 7.927, 23.241], [1.487, 2.678, 23.239], [10.236, 5.264, 24.339], [6.03, 3.964, 15.673], [0.272, 5.799, 20.578], [8.307, 8.013, 21.18], [4.984, 2.676, 23.243], [6.734, 1.269, 22.758], [4.119, 3.873, 17.883], [6.149, 0.105, 19.318], [0.26, 8.319, 14.178], [8.397, 6.63, 10.654], [2.209, 5.288, 20.409], [0.884, 3.841, 14.253], [0.325, 7.878, 16.437], [4.899, 0.84, 17.266], [7.144, 8.124, 14.144], [0.467, 3.776, 15.765], [6.798, 7.938, 19.269], [3.112, 7.176, 18.52], [5.634, 8.64, 14.097], [8.126, 9.066, 14.787], [3.867, 1.818, 14.784], [9.177, 4.296, 12.798], [6.783, 4.531, 13.725], [10.473, 5.189, 16.077], [6.725, 7.838, 17.708], [9.868, 2.749, 15.913], [2.387, 8.864, 17.237], [8.044, 5.227, 17.756], [6.156, 0.192, 17.769], [9.863, 0.622, 16.93]]}, "structure_after_r2SCAN": {"cell_angstrom": [10.5, 10.5, 30.0], "elements": "O Si O Si O O O Si O O Si Si O O Si Si O Si O Si O O O O O O Si O O Si Si O Si O O O O O O O O O Si O Si Si Si Si O O O O O O O O Si Si O O O O Si Si O O Si O O O O Si O O Hf O Hf O O O O O O O Hf Hf O Hf O O O O O O O O O O O Hf O Hf O O O Hf Hf O Hf O Hf O O O O Hf O O O O O Hf Hf Hf O Hf O Hf O O O O O Hf Hf O Hf Hf Hf O Hf O Hf O O O Nd O O O O O P P O O O O O O Nd O P O Nd O P Nd", "tags": "100110101110011100010110001110011100100000011001011110001000101100111110121121111111111222122111222222212111222122212121222111112221211222211122111111111111111111111111", "positions_angstrom": [[5.449, 1.645, 12.463], [8.084, 5.656, 6.654], [2.458, 1.23, 7.851], [0.056, 0.476, 11.881], [4.212, 6.356, 10.002], [4.621, 7.228, 5.559], [2.496, 3.141, 9.886], [8.967, 0.831, 7.239], [0.274, 6.35, 13.122], [6.218, 5.847, 11.97], [2.456, 3.564, 11.447], [7.81, 8.662, 6.856], [7.625, 8.585, 8.489], [7.703, 7.974, 12.608], [0.259, 4.795, 12.992], [6.717, 9.375, 9.661], [8.011, 5.58, 8.283], [2.859, 3.557, 5.822], [8.404, 7.239, 6.328], [3.295, 6.49, 11.33], [5.014, 1.647, 7.297], [7.11, 0.114, 10.776], [9.808, 1.912, 11.811], [6.356, 9.006, 6.224], [0.539, 3.223, 8.019], [4.599, 8.04, 8.023], [6.453, 1.574, 11.19], [3.789, 7.566, 12.424], [0.92, 4.065, 11.698], [5.016, 5.669, 5.974], [3.93, 6.607, 8.449], [7.576, 0.578, 17.064], [1.252, 7.37, 9.294], [9.229, 4.177, 10.137], [9.648, 1.973, 6.29], [4.716, 5.544, 7.551], [1.152, 0.646, 10.622], [10.43, 6.488, 9.007], [6.643, 5.344, 5.889], [5.637, 10.237, 8.813], [2.336, 6.854, 8.207], [2.965, 3.714, 7.433], [6.07, 1.26, 8.444], [7.486, 2.78, 11.648], [3.994, 8.726, 13.569], [10.417, 3.417, 6.5], [4.815, 8.59, 6.494], [7.055, 7.047, 11.386], [9.85, 0.458, 8.533], [9.723, 9.826, 10.972], [6.21, 8.151, 10.554], [2.948, 2.302, 12.323], [1.847, 7.044, 10.774], [3.967, 4.629, 5.226], [7.546, 1.38, 7.797], [0.984, 8.976, 9.098], [3.969, 1.348, 13.201], [3.644, 0.997, 6.708], [3.87, 9.921, 6.278], [9.304, 4.615, 6.27], [3.257, 4.937, 11.866], [1.226, 3.705, 5.518], [9.074, 5.699, 9.501], [9.044, 3.265, 11.466], [8.76, 9.914, 6.451], [3.258, 1.998, 5.462], [0.179, 10.208, 9.68], [3.788, 10.236, 12.96], [5.856, 2.145, 9.784], [1.78, 3.42, 16.444], [0.358, 10.401, 13.321], [2.073, 2.758, 8.385], [0.263, 9.637, 18.393], [3.312, 9.004, 22.856], [6.829, 6.301, 20.595], [8.506, 5.262, 20.59], [1.559, 7.889, 23.141], [6.806, 3.173, 18.588], [2.967, 1.946, 18.87], [3.575, 9.526, 20.035], [5.993, 9.129, 17.151], [8.78, 2.68, 21.017], [4.544, 2.494, 20.93], [1.188, 10.463, 20.74], [3.427, 7.473, 20.242], [3.072, 0.86, 20.537], [5.396, 7.929, 21.083], [10.31, -0.024, 24.244], [8.559, 4.074, 24.67], [5.058, 4.073, 24.677], [9.805, 2.066, 18.672], [8.561, 1.268, 24.619], [1.562, 9.328, 24.668], [10.259, 7.172, 19.204], [5.831, 6.678, 17.216], [1.542, 2.536, 21.022], [10.309, 9.004, 22.854], [8.558, 9.326, 24.67], [5.059, 6.516, 24.62], [3.311, 5.224, 24.246], [10.307, 1.226, 22.659], [3.312, -0.027, 24.246], [1.557, 6.518, 24.613], [10.403, 4.748, 18.831], [1.556, 1.269, 24.616], [8.583, 3.68, 19.187], [10.342, 1.521, 20.529], [8.883, 10.351, 20.481], [6.81, -0.026, 24.246], [3.312, 3.754, 22.855], [8.558, 2.638, 23.144], [5.169, 5.377, 19.98], [6.806, 3.755, 22.856], [3.311, 1.227, 22.664], [5.06, 9.325, 24.673], [10.423, 8.978, 20.161], [6.804, 6.478, 22.664], [3.038, 8.48, 14.81], [6.807, 9.005, 22.854], [1.447, 7.697, 20.996], [10.309, 6.476, 22.66], [8.558, 7.889, 23.144], [6.808, 5.223, 24.248], [3.671, 3.833, 19.722], [1.924, 0.577, 16.62], [9.699, 6.361, 17.429], [7.109, 6.628, 14.592], [6.047, 4.554, 17.376], [1.562, 4.076, 24.67], [3.311, 6.477, 22.662], [5.063, 1.268, 24.622], [8.171, 7.796, 17.089], [8.561, 6.515, 24.614], [3.263, 1.993, 16.726], [7.069, 9.507, 20.677], [10.311, 3.752, 22.855], [5.06, 7.887, 23.145], [1.561, 2.638, 23.142], [10.311, 5.224, 24.243], [6.179, 3.914, 15.599], [0.352, 5.739, 20.481], [8.358, 7.96, 21.074], [5.059, 2.637, 23.146], [6.808, 1.229, 22.662], [4.174, 3.869, 17.76], [6.293, 0.077, 19.178], [-0.261, 8.298, 14.022], [8.414, 6.616, 10.637], [2.298, 5.286, 20.263], [0.995, 3.965, 14.186], [0.226, 7.788, 16.198], [5.021, 0.881, 17.158], [7.08, 8.054, 14.064], [0.518, 3.714, 15.66], [6.87, 7.915, 19.142], [3.129, 7.331, 18.414], [5.634, 8.623, 13.973], [8.046, 9.006, 14.727], [3.88, 1.802, 14.732], [9.174, 4.259, 12.802], [6.853, 4.473, 13.621], [10.346, 5.03, 16.054], [6.745, 7.809, 17.587], [10.011, 2.586, 15.65], [2.22, 8.766, 16.946], [8.026, 5.279, 17.847], [6.257, 0.174, 17.632], [9.934, 0.658, 16.902]]}, "notes_on_the_results": {"known_limit": "Where our DFT code holds a lanthanide's 4f shell in the core, it uses pslibrary's PAW files with an added f projector. That projector was set by agreement with VASP, so a repeat in VASP isn't wholly independent. "}, "run_times": ["melt and quench of 2 cells with the learned potential PET-MAD, 64 runs (168 atoms): 2,090 to 5,038 s each on 4 vCPUs (AMD EPYC, Intel Xeon).", "r²SCAN relaxation in our DFT code, 128 runs (168 atoms): 156 to 801 s each on 16 vCPUs (AMD EPYC, Intel Xeon).", "HSE06 single point in our DFT code, 4 runs (168 atoms): 459 to 855 s each on 16 vCPUs (AMD EPYC, Intel Xeon)."]}